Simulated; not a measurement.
{"defect": "interstitial C", "place": "4.8 Å into the amorphous SiO₂ from interface 1, the Si face, (0001), of 4H-SiC under SiO₂", "stack": "SiO₂ on the polar faces of 4H-SiC (model 3)", "series": ["interstitial C in a stack of SiO₂ on the polar faces of 4H-SiC (model 3), by its depth at interface 1, the Si face, (0001), of 4H-SiC under SiO₂"], "model": "The clean cell has 280 atoms and is 11.1 × 11.1 Å in the plane. It repeats 15 Å of 4H-SiC and 12 Å of amorphous SiO₂, with no vacuum. In the plane the 4H-SiC has r²SCAN's lattice constant (a = 3.078 Å). The film is one small, fully bonded network of about 2.2 g/cm³, which stands in for the glass. Interface 1 has 11 Si–O bonds to the film, with one C adatom on a hollow between three Si (the H3 site). Interface 2 has six C–Si and three C–O bonds to the film. The cell is one of 48 networks that were annealed by switching bonds under a model of springs, with eight H atoms on chosen sorts of site. The learned potential PET-MAD relaxed the lowest, and r²SCAN chose among eight for a low energy, a clean gap, a small field in the channel and a usual density. The cell was aged until 47 anneals and pushes with PET-MAD proposed nothing that r²SCAN put 0.01 eV lower. r²SCAN then relaxed its atoms and its period. A real interface has many local structures, and this is only one.", "method": "Plane-wave PAW DFT in our DFT code, with waves that fade out about a cutoff of 510 eV and end at 561, the one k-point (¼, ¼, ¼) and 0.01 eV of Gaussian smearing. The meta-GGA r²SCAN and the screened hybrid HSE06 each relaxed all the atoms, at a fixed lattice. The learned potential PET-MAD, which knows no charge, relaxed 78 starts near this site and proposed 29 forms. Rough neutral single points, and then the relaxed states' orbitals, suggested which charges could be stable with the Fermi level between about -1.6 and 4.7 eV on HSE06's scale below. No charge past ±4 was tried, nor past ±2 in a cell that differs from the clean one only by an O atom or an added H. r²SCAN relaxed the likeliest forms, and some that were built by rule, with the charge +2, +1, 0, −1, −2, −3 or −4. In each charge that it held, it also relaxed any new form among the lowest two that another learned potential found from those forms and 32 or more distortions. That search had two rounds, whose starts and forms are counted together, repeats included. The second had more and other distortions, and handed up to twice as many forms to r²SCAN. In the end, in the model of the images, one Gaussian and its dipole were replaced, unless that gave a lower energy, by three Gaussian charges of either sign, at the defect's centre and 4 Å above and below it, which add up to its own and are fitted to the far atoms' potential. The forms were then ranked again. HSE06 relaxed the lowest of them and further starts, with the charge +2, +1, 0, −1 or −2. Each charge's lowest state was then solved again, in every functional, with a free spin and a search for lower electronic states. A charge counts only if it stays at the defect. Its periodic images are removed by this study's own solution of Komsa and Pasquarello's model, with a Gaussian charge and a fitted dipole between layers of calculated permittivity, lined up at the far atoms. As a check, HSE06 relaxed each state again in a cell of twice the area, without that search. A layer's band edges are calculated apart, in the same functional on a k-mesh, and lined up by the potential at its inner atoms. They are the bulk material's, and lack a thin layer's confinement, though a monolayer's are those of the lone sheet. A crystal's have r²SCAN's shift from spin–orbit coupling, which nothing else has, and a glass's lie in the tails of its bands. No energy has vibrations or temperature.", "known_errors": "Against 10 measured levels of dangling bonds at Si and SiC under SiO₂, HSE06 was 0.58 eV off on average (28% of the gap). That failed our check, as it did no better between like cases than predicting no change. On Si its +1/0 levels were on average 0.31 eV too low (28%), and its 0/−1 levels 0.13 eV too high (12%). On SiC those of a C adatom over a second-layer C, which may not be the measured centre, were 2.01 eV too high (62%). On the hollow site, which was tried afterwards, its +1/0 level was 0.43 eV too low (13%), and its 0/−1 level 0.92 eV too high (28%). Against 46 measured levels of main-group defects in bulk crystals, placed in the middle of such stacks' channels, HSE06 gave a value for 43, and was 0.13 eV off on average (7% of the gap). That missed our marks, but beat predicting no change between like cases. Against 24 measured levels of transition metals placed likewise, HSE06 was 0.18 eV off on average (13% of the gap). That passed our check. Against 9 measured levels in insulators, which are less surely assigned, HSE06 gave a value for 7, and was 0.54 eV off on average (8% of the insulator's calculated gap), mostly too low. That missed our marks, but beat predicting no change between like cases. Against 36 measured valence offsets at insulators, HSE06 was 0.73 eV off on average (36% of their size), mostly too low. That missed our marks, but beat predicting no change between like cases. HSE06's isotropic hyperfine couplings were a median of 22% from 9 measured ones. That missed our marks, but beat predicting no change between like cases. This stack's HSE06 barrier for holes from 4H-SiC into amorphous SiO₂, at its (0001) face, is 0.30 eV (11%) under the median of 4 laboratories' measurements, which span 1.1 eV. This stack's HSE06 barrier for electrons from the valence edge of 4H-SiC into amorphous SiO₂, at its (0001) face, is 1.05 eV (18%) under one laboratory's measurement. A 4×4 k-mesh moved r²SCAN's formation energies of seven defects by up to 0.03 eV (about 1%) in a stack on Si that is 12 Å wide, and a Si vacancy's by 0.18 eV (about 5%) in one of 11 Å. The search for forms had one round unless the method says two, and it can miss a lower one, above all in a glass. After one round, a harder search put some charge over 0.1 eV lower in r²SCAN in 18 of 70 random defects, by 0.55 eV on average (19% of those formation energies) and up to 1.3. After two, a third round did so in 8 of 50 others, by 0.47 eV on average (23% of those formation energies) and up to 1.0. A state with fewer than two unpaired electrons had our DFT code's light search for lower electronic states, and its standard one lowered none of 180 such states. In 139 defects, VASP's r²SCAN levels on the same structures differed by 0.02 eV on average (0.8% of the first layer's HSE06 gap).", "notes": ["In HSE06 the search found a lower electronic state for charge −2, whose energy is given without a relaxation of its own.", "In HSE06 these atoms have left their sites in the clean stack, by up to 2.4 Å: in charge +2, +1, −1 and −2, O265; in charge 0, O261. The energies and levels of such a charge include that rearrangement.", "In HSE06's charge +2 and 0 the added atom has pushed one of the stack's own over 2 Å away. The place given is the added atom's, and the trap may lie several Å from it.", "The defect may have further levels in its own layer's wider gap, since a charge whose orbital lies in the bands of 4H-SiC can't be kept on it here.", "In charge +2 it lies 2.7 Å into the amorphous SiO₂ from interface 1, the Si face, (0001), of 4H-SiC under SiO₂.", "In charge +1 it lies 2.9 Å into the amorphous SiO₂ from interface 1, the Si face, (0001), of 4H-SiC under SiO₂.", "In charge −1 it lies 3.0 Å into the amorphous SiO₂ from interface 1, the Si face, (0001), of 4H-SiC under SiO₂.", "In charge −2 it lies 3.0 Å into the amorphous SiO₂ from interface 1, the Si face, (0001), of 4H-SiC under SiO₂.", "At a level outside the gap of 4H-SiC, one of the two charges would in time give its carrier to those bands. It stays at the defect here, since this thin cell's gap is wider or its own atoms hold it."], "conventions": "Edges, levels and orbitals count from each functional's own valence edge of 4H-SiC, where that layer comes nearest to the defect. A formation energy has the Fermi level there, and exchanges atoms with graphite. A solid element has its r²SCAN structure, a dense k-mesh, and no spin unless it's Cr, Mn, Fe, Co or Ni. Atoms keep their numbers in the clean stack. The near atoms' places count from the defect's centre, with z across the layers. Each is at its periodic image nearest that, so a bond may cross the cell's edge. An IAO charge is an atom's charge in our DFT code's intrinsic atomic orbitals. A distortion includes any shift of whole layers against each other, which so small a cell can exaggerate.", "band_edges_eV": {"HSE06": {"4H-SiC": {"valence": 0.0, "conduction": 3.13}, "amorphous SiO₂": {"valence": -2.66, "conduction": 4.81}}, "HISS": {"4H-SiC": {"valence": 0.0, "conduction": 3.67}, "amorphous SiO₂": {"valence": -3.02, "conduction": 5.53}}, "TASK": {"4H-SiC": {"valence": 0.0, "conduction": 2.96}, "amorphous SiO₂": {"valence": -2.47, "conduction": 6.03}}, "r²SCAN": {"4H-SiC": {"valence": 0.0, "conduction": 2.6}, "amorphous SiO₂": {"valence": -2.22, "conduction": 4.15}}, "G₀W₀ from HSE06, in the bulk crystal, on HSE06's scale, with no like correction to the defect's levels": {"known_error": "G₀W₀'s edges aren't shown to be better than the hybrids'. It has no vertex terms or vibrations, its gap of Si is 1.41 eV, or 26% over the 1.12 measured at room temperature, and a start from r²SCAN made seven crystals' gaps 6 to 15% narrower.", "4H-SiC": {"valence": -0.68, "conduction": 3.01}}}, "lowest held charges as the Fermi level rises through the gap of 4H-SiC": {"HSE06": ["+2", "0"], "HISS": ["+2", "0"], "TASK": ["0"], "r²SCAN": ["+2", "0"]}, "charge_transition_levels": [{"charges": "+2/+1", "eV": {"HSE06": 0.86, "HISS": 1.2, "TASK": 0.29, "r²SCAN": 0.48}, "against 4H-SiC": {"in the gap": ["HSE06", "HISS", "TASK", "r²SCAN"]}, "in_HSE06": {"both_charges_can_be_the_lowest": false, "mass_weighted_distortion_angstrom_root_u": 17.5, "note": "The two charges differ in their bonds, so the distortion and any relaxation energy include that rebonding, which may have a barrier.", "from the edges of 4H-SiC, eV": {"over_valence": 0.86, "under_conduction": 2.27}, "from the edges of amorphous SiO₂, eV": {"over_valence": 3.52, "under_conduction": 3.95}, "at the fixed atoms of charge +2": {"vertical_level_eV": 2.64, "relaxation_energy_eV": 1.78}, "eV in a cell of twice the area": 0.85}}, {"charges": "+2/0", "eV": {"HSE06": 0.38, "HISS": 0.68, "TASK": -0.3, "r²SCAN": 0.02}, "against 4H-SiC": {"in the gap": ["HSE06", "HISS", "r²SCAN"], "under the valence edge": ["TASK"]}, "in_HSE06": {"both_charges_can_be_the_lowest": true, "mass_weighted_distortion_angstrom_root_u": 22.0, "note": "The two charges differ in their bonds, so the distortion and any relaxation energy include that rebonding, which may have a barrier.", "from the edges of 4H-SiC, eV": {"over_valence": 0.38, "under_conduction": 2.75}, "from the edges of amorphous SiO₂, eV": {"over_valence": 3.04, "under_conduction": 4.43}, "eV in a cell of twice the area": 0.36}}, {"charges": "+1/0", "eV": {"HSE06": -0.1, "HISS": 0.16, "TASK": -0.9, "r²SCAN": -0.45}, "against 4H-SiC": {"under the valence edge": ["HSE06", "TASK", "r²SCAN"], "in the gap": ["HISS"]}, "in_HSE06": {"both_charges_can_be_the_lowest": false, "mass_weighted_distortion_angstrom_root_u": 15.4, "note": "The two charges differ in their bonds, so the distortion and any relaxation energy include that rebonding, which may have a barrier.", "from the edges of 4H-SiC, eV": {"over_valence": -0.1, "under_conduction": 3.23}, "from the edges of amorphous SiO₂, eV": {"over_valence": 2.56, "under_conduction": 4.91}, "at the fixed atoms of charge +1": {"vertical_level_eV": 1.41, "relaxation_energy_eV": 1.51}, "eV in a cell of twice the area": -0.13}}, {"charges": "0/−1", "eV": {"HSE06": 3.41, "HISS": 3.74, "TASK": 3.8, "r²SCAN": 2.92}, "against 4H-SiC": {"over the conduction edge": ["HSE06", "HISS", "TASK", "r²SCAN"]}, "in_HSE06": {"both_charges_can_be_the_lowest": true, "mass_weighted_distortion_angstrom_root_u": 16.0, "note": "The two charges differ in their bonds, so the distortion and any relaxation energy include that rebonding, which may have a barrier.", "from the edges of 4H-SiC, eV": {"over_valence": 3.41, "under_conduction": -0.28}, "from the edges of amorphous SiO₂, eV": {"over_valence": 6.07, "under_conduction": 1.4}, "at the fixed atoms of charge −1": {"vertical_level_eV": 1.32, "relaxation_energy_eV": 2.1}, "eV in a cell of twice the area": 3.47}}, {"charges": "−1/−2", "eV": {"HSE06": 4.41, "HISS": 5.02, "TASK": 4.03}, "against 4H-SiC": {"over the conduction edge": ["HSE06", "HISS", "TASK"]}, "in_HSE06": {"both_charges_can_be_the_lowest": true, "from the edges of 4H-SiC, eV": {"over_valence": 4.41, "under_conduction": -1.28}, "from the edges of amorphous SiO₂, eV": {"over_valence": 7.07, "under_conduction": 0.4}, "at the fixed atoms of charge −2": {"vertical_level_eV": 3.75, "relaxation_energy_eV": 0.66}, "eV in a cell of twice the area": 4.35}}], "U = E(q+1) + E(q−1) − 2E(q), in eV, by q": {"+1": {"HSE06": -0.96, "HISS": -1.04, "TASK": -1.19, "r²SCAN": -0.93}, "0": {"HSE06": 3.51, "HISS": 3.58, "TASK": 4.7, "r²SCAN": 3.37}, "−1": {"HSE06": 1.0, "HISS": 1.28, "TASK": 0.23}}, "charge_states": [{"charge": "+2", "formation_energy_eV": {"HSE06": 3.35, "HISS": 3.01, "r²SCAN": 4.09}, "in_HSE06": {"net_spin_moment_mu_B": 0, "atoms": [{"atom": "C281", "bonds_angstrom": {"O265": 1.109, "Si194": 1.97}, "bond_angles_degrees": [158.0], "iao_charge": 0.34}, {"atom": "Si194", "bonds_angstrom": {"O261": 1.578, "O248": 1.591, "O253": 1.608, "C281": 1.97}, "bond_angles_degrees": [84.2, 106.8, 112.8, 113.7, 115.1, 120.0], "iao_charge": 1.71, "iao_charge_in_the_clean_stack": 1.81}, {"atom": "O265", "bonds_angstrom": {"C281": 1.109}, "iao_charge": -0.05, "iao_charge_in_the_clean_stack": -0.91}, {"atom": "Si198", "bonds_angstrom": {"O243": 1.581, "O233": 1.612, "O223": 1.621, "O276": 1.759}, "bond_angles_degrees": [105.1, 106.1, 107.4, 109.1, 110.1, 118.1], "iao_charge": 1.79, "iao_charge_in_the_clean_stack": 1.81}], "new_bonds_angstrom": {"Si194–C281": 1.97, "Si198–O276": 1.76, "O265–C281": 1.11}, "broken_bonds_angstrom": {"Si194–O265": 3.03, "Si198–O265": 3.42}, "largest_move_of_a_host_atom_angstrom": {"within 5 Å": 2.42, "beyond": 0.27}, "localised_orbitals": [{"eV": 1.74, "spin": "both", "filling": 0.0, "share_on_the_near_atoms": 0.97, "largest_shares": {"C281": 0.53, "O265": 0.25}}, {"eV": 1.86, "spin": "both", "filling": 0.0, "share_on_the_near_atoms": 0.97, "largest_shares": {"C281": 0.54, "O265": 0.25}}], "included_correction_for_periodic_images_eV": 0.54, "near_atoms_angstrom": {"O248": [-1.03, 0.52, -1.85], "C281": [1.59, -0.61, -2.1], "O238": [1.84, -1.98, 0.6], "O239": [1.63, 0.02, 2.42], "Si194": [-0.08, -0.07, -2.99], "O262": [-1.88, 2.21, 1.0], "Si216": [2.61, -0.79, 1.46], "O265": [2.67, -0.6, -1.85], "O225": [3.28, 0.28, 0.42], "O244": [-0.57, 1.16, 3.09], "Si204": [-1.99, 1.5, 2.45], "Si191": [-1.84, 1.9, -2.29], "Si206": [1.03, 1.26, 3.27], "O250": [-3.37, -1.4, 0.37], "O231": [-0.76, 3.03, -2.09], "O224": [-2.91, 0.18, 2.38], "O253": [0.87, 0.91, -3.83], "O261": [-0.74, -1.24, -3.82], "O243": [1.91, -3.42, -1.6], "O223": [2.14, -2.22, -3.88], "Si198": [1.83, -3.64, -3.17], "O233": [0.43, -4.16, -3.79], "O276": [3.12, -4.71, -3.69]}}, "change of HSE06's formation energy in a cell of twice the area, eV": 0.03, "higher_forms_without_the_electronic_search": {"r²SCAN": [{"eV_higher": 0.22, "net_spin_moment_mu_B": 0, "new_bonds_angstrom": {"Si194–C281": 1.99, "Si198–O276": 1.77, "O265–C281": 1.12}, "broken_bonds_angstrom": {"Si194–O265": 3.01, "Si198–O265": 4.0}}, {"eV_higher": 0.25, "net_spin_moment_mu_B": 0, "new_bonds_angstrom": {"Si194–C281": 1.96, "Si198–O276": 1.78, "O265–C281": 1.12}, "broken_bonds_angstrom": {"Si194–O265": 3.0, "Si198–O265": 4.96}}, {"eV_higher": 0.67, "net_spin_moment_mu_B": 0, "new_bonds_angstrom": {"Si194–O271": 1.77, "Si198–C281": 2.01, "O265–C281": 1.12}, "broken_bonds_angstrom": {"Si194–O265": 3.58, "Si198–O265": 3.09}}, {"eV_higher": 0.73, "net_spin_moment_mu_B": 0, "new_bonds_angstrom": {"Si198–O276": 1.77, "O265–C281": 1.16}, "broken_bonds_angstrom": {"Si198–O265": 3.37}}]}}, {"charge": "+1", "formation_energy_eV": {"HSE06": 4.22, "HISS": 4.21, "r²SCAN": 4.57}, "in_HSE06": {"net_spin_moment_mu_B": 1, "atoms": [{"atom": "C281", "bonds_angstrom": {"O265": 1.164, "Si194": 1.979, "Si198": 1.995}, "bond_angles_degrees": [110.3, 119.6, 127.6], "iao_charge": -0.03}, {"atom": "O265", "bonds_angstrom": {"C281": 1.164}, "iao_charge": -0.1, "iao_charge_in_the_clean_stack": -0.91}, {"atom": "Si194", "bonds_angstrom": {"O261": 1.598, "O248": 1.6, "O253": 1.613, "C281": 1.979}, "bond_angles_degrees": [84.3, 96.2, 111.2, 112.5, 120.7, 126.0], "iao_charge": 1.68, "iao_charge_in_the_clean_stack": 1.81}, {"atom": "Si198", "bonds_angstrom": {"O243": 1.588, "O223": 1.598, "O233": 1.606, "C281": 1.995}, "bond_angles_degrees": [93.6, 101.9, 107.9, 111.2, 114.2, 123.7], "iao_charge": 1.7, "iao_charge_in_the_clean_stack": 1.81}], "new_bonds_angstrom": {"Si194–C281": 1.98, "Si198–C281": 2.0, "O265–C281": 1.16}, "broken_bonds_angstrom": {"Si194–O265": 2.75, "Si198–O265": 2.86}, "largest_move_of_a_host_atom_angstrom": {"within 5 Å": 1.62, "beyond": 0.11}, "hirshfeld_spins": {"O265": 0.39, "C281": 0.21, "Si194": 0.13, "Si198": 0.1}, "hyperfine_couplings_MHz": [{"atom": "Si194", "isotope": "Si-29", "isotropic": -222.5, "principal_values": [-262.9, -202.8, -202.0]}, {"atom": "Si198", "isotope": "Si-29", "isotropic": -147.8, "principal_values": [-178.6, -132.6, -132.1]}, {"atom": "O265", "isotope": "O-17", "isotropic": -30.2, "principal_values": [-175.2, 37.5, 47.2]}, {"atom": "C281", "isotope": "C-13", "isotropic": -64.7, "principal_values": [-95.0, -83.3, -15.7]}], "localised_orbitals": [{"eV": 0.51, "spin": "down", "filling": 0.0, "share_on_the_near_atoms": 0.97, "largest_shares": {"O265": 0.34, "C281": 0.25, "Si194": 0.13, "Si198": 0.1}}, {"eV": 2.4, "spin": "up", "filling": 0.0, "share_on_the_near_atoms": 0.96, "largest_shares": {"C281": 0.51, "O265": 0.25}}, {"eV": 2.63, "spin": "down", "filling": 0.0, "share_on_the_near_atoms": 0.95, "largest_shares": {"C281": 0.49, "O265": 0.26}}], "included_correction_for_periodic_images_eV": 0.15, "near_atoms_angstrom": {"O265": [-0.61, -1.97, -0.93], "O248": [-1.29, 0.55, -1.92], "C281": [0.06, -1.75, -1.86], "O238": [1.88, -2.03, 0.63], "O239": [1.7, 0.07, 2.34], "Si194": [-0.28, -0.14, -2.95], "O262": [-1.91, 2.21, 0.95], "Si216": [2.65, -0.8, 1.38], "O244": [-0.5, 1.19, 3.02], "O225": [3.27, 0.19, 0.24], "Si204": [-1.95, 1.52, 2.41], "Si191": [-1.89, 2.02, -2.32], "O231": [-0.69, 2.97, -1.95], "O250": [-3.33, -1.39, 0.38], "Si206": [1.09, 1.28, 3.23], "O224": [-2.85, 0.19, 2.4], "O253": [0.83, 0.73, -3.72], "O261": [-1.05, -1.15, -3.92], "O243": [1.98, -3.53, -1.57], "Si198": [1.2, -3.05, -2.87], "O223": [2.04, -2.07, -3.81], "O233": [0.22, -3.99, -3.72]}}, "change of HSE06's formation energy in a cell of twice the area, eV": 0.01, "higher_forms_without_the_electronic_search": {"HSE06": [{"eV_higher": 0.15, "net_spin_moment_mu_B": 1, "new_bonds_angstrom": {"Si194–C281": 1.88, "Si198–O276": 1.8, "O265–C281": 1.17}, "broken_bonds_angstrom": {"Si194–O265": 2.69, "Si198–O265": 4.69}}], "r²SCAN": [{"eV_higher": 0.15, "net_spin_moment_mu_B": 1, "new_bonds_angstrom": {"Si194–C281": 1.88, "Si198–O276": 1.8, "O265–C281": 1.18}, "broken_bonds_angstrom": {"Si194–O265": 2.7, "Si198–O265": 4.7}}, {"eV_higher": 0.21, "net_spin_moment_mu_B": 1, "new_bonds_angstrom": {"Si194–C281": 1.87, "Si198–O276": 1.78, "O265–C281": 1.18}, "broken_bonds_angstrom": {"Si194–O265": 2.73, "Si198–O265": 3.45}}, {"eV_higher": 0.27, "net_spin_moment_mu_B": 1, "new_bonds_angstrom": {"Si194–C281": 1.89, "Si198–O276": 1.79, "O265–C281": 1.18}, "broken_bonds_angstrom": {"Si194–O265": 2.64, "Si198–O265": 3.61}}, {"eV_higher": 0.64, "net_spin_moment_mu_B": 1, "new_bonds_angstrom": {"Si216–C281": 1.9, "O225–C281": 1.21}, "broken_bonds_angstrom": {"Si216–O225": 2.93}}, {"eV_higher": 0.67, "net_spin_moment_mu_B": 1, "new_bonds_angstrom": {"Si198–C281": 1.91, "O265–C281": 1.23}, "broken_bonds_angstrom": {"Si198–O265": 2.81}}, {"eV_higher": 0.8, "net_spin_moment_mu_B": 1, "new_bonds_angstrom": {"Si194–C281": 1.9, "O265–C281": 1.21}, "broken_bonds_angstrom": {"Si194–O265": 2.66}}]}}, {"charge": "0", "formation_energy_eV": {"HSE06": 4.12, "HISS": 4.37, "r²SCAN": 4.12}, "in_HSE06": {"net_spin_moment_mu_B": 0, "atoms": [{"atom": "C281", "bonds_angstrom": {"O265": 1.122}, "iao_charge": 0.22}, {"atom": "Si166", "bonds_angstrom": {"C152": 1.891, "C159": 1.892, "C151": 1.925, "Si194": 2.342}, "bond_angles_degrees": [91.1, 108.6, 109.1, 110.5, 112.1, 123.0], "iao_charge": 0.68, "iao_charge_in_the_clean_stack": 1.26}, {"atom": "O261", "bonds_angstrom": {"Si194": 1.619, "Si198": 1.621}, "bond_angles_degrees": [123.4], "iao_charge": -0.91, "iao_charge_in_the_clean_stack": -0.92}, {"atom": "Si194", "bonds_angstrom": {"O261": 1.619, "O248": 1.639, "O253": 1.68, "Si166": 2.342}, "bond_angles_degrees": [94.3, 102.3, 112.6, 114.2, 114.3, 119.8], "iao_charge": 1.4, "iao_charge_in_the_clean_stack": 1.81}, {"atom": "O265", "bonds_angstrom": {"C281": 1.122}, "iao_charge": -0.19, "iao_charge_in_the_clean_stack": -0.91}, {"atom": "Si198", "bonds_angstrom": {"O243": 1.6, "O223": 1.618, "O261": 1.621, "O233": 1.637}, "bond_angles_degrees": [105.5, 106.5, 108.4, 110.5, 110.5, 115.0], "iao_charge": 1.81, "iao_charge_in_the_clean_stack": 1.81}], "new_bonds_angstrom": {"Si166–Si194": 2.34, "Si198–O261": 1.62, "O265–C281": 1.12}, "broken_bonds_angstrom": {"Si166–O261": 3.35, "Si194–O265": 3.82, "Si198–O265": 4.43}, "largest_move_of_a_host_atom_angstrom": {"within 5 Å": 2.99, "beyond": 0.15}, "included_correction_for_periodic_images_eV": 0.0, "near_atoms_angstrom": {"C281": [0.0, 0.0, 0.0], "O265": [-0.74, -0.66, 0.53], "O248": [-1.55, 0.24, -2.33], "O261": [0.14, -1.65, -2.32], "O238": [1.83, -2.11, 0.72], "O239": [1.7, 0.02, 2.4], "O262": [-2.0, 2.12, 0.97], "Si216": [2.61, -0.85, 1.4], "O225": [3.23, 0.13, 0.26], "O231": [-0.58, 2.58, -1.87], "O244": [-0.56, 1.12, 3.04], "Si194": [-0.41, -0.46, -3.27], "Si204": [-2.01, 1.45, 2.45], "Si191": [-1.88, 1.83, -2.4], "Si206": [1.04, 1.23, 3.25], "O250": [-3.39, -1.42, 0.41], "O224": [-2.95, 0.15, 2.47], "O253": [0.77, 0.63, -3.78], "Si198": [1.07, -2.86, -2.86], "O243": [1.8, -3.48, -1.58], "O223": [2.15, -2.18, -3.85], "O233": [0.18, -3.92, -3.73], "Si166": [-0.95, -1.15, -5.45], "C152": [-0.54, 0.57, -6.13], "C151": [0.38, -2.4, -6.07], "C159": [-2.7, -1.66, -5.96]}}, "change of HSE06's formation energy in a cell of twice the area, eV": -0.02, "higher_forms_without_the_electronic_search": {"r²SCAN": [{"eV_higher": 0.41, "net_spin_moment_mu_B": 0, "new_bonds_angstrom": {"Si194–C281": 1.86, "Si198–C281": 1.89, "O265–C281": 1.22}, "broken_bonds_angstrom": {"Si194–O265": 2.72, "Si198–O265": 2.75}}, {"eV_higher": 0.96, "net_spin_moment_mu_B": 0, "new_bonds_angstrom": {"Si194–Si198": 2.38, "O265–C281": 1.13}, "broken_bonds_angstrom": {"Si194–O265": 3.58, "Si198–O265": 4.83}}, {"eV_higher": 1.08, "net_spin_moment_mu_B": 0, "new_bonds_angstrom": {"Si194–Si198": 2.32, "Si194–C281": 1.93, "O248–C281": 1.38, "O265–C281": 1.2}, "broken_bonds_angstrom": {"Si194–O248": 2.78, "Si194–O265": 2.79, "Si198–O265": 3.93}}, {"eV_higher": 1.94, "net_spin_moment_mu_B": 0, "new_bonds_angstrom": {"Si190–C281": 1.89, "O225–C281": 1.32}, "broken_bonds_angstrom": {"Si190–O225": 2.53}}, {"eV_higher": 2.02, "net_spin_moment_mu_B": 0, "new_bonds_angstrom": {"Si216–C281": 1.88, "O225–C281": 1.29}, "broken_bonds_angstrom": {"Si216–O225": 2.8}}, {"eV_higher": 2.18, "net_spin_moment_mu_B": 0, "new_bonds_angstrom": {"Si194–C281": 1.87, "O265–C281": 1.31}, "broken_bonds_angstrom": {"Si194–O265": 2.54}}]}}, {"charge": "−1", "formation_energy_eV": {"HSE06": 7.53, "HISS": 8.12, "r²SCAN": 7.04}, "in_HSE06": {"net_spin_moment_mu_B": 1, "atoms": [{"atom": "C281", "bonds_angstrom": {"O265": 1.318, "Si194": 1.788, "Si198": 1.812}, "bond_angles_degrees": [111.8, 113.8, 133.6], "iao_charge": -0.51}, {"atom": "O265", "bonds_angstrom": {"C281": 1.318, "Si214": 1.852}, "bond_angles_degrees": [117.8], "iao_charge": -0.53, "iao_charge_in_the_clean_stack": -0.91}, {"atom": "Si194", "bonds_angstrom": {"O248": 1.633, "O261": 1.633, "O253": 1.71, "C281": 1.788}, "bond_angles_degrees": [99.3, 102.3, 105.6, 111.4, 113.8, 121.4], "iao_charge": 1.6, "iao_charge_in_the_clean_stack": 1.81}, {"atom": "Si198", "bonds_angstrom": {"O243": 1.613, "O223": 1.636, "O233": 1.661, "C281": 1.812}, "bond_angles_degrees": [96.7, 104.6, 106.3, 112.0, 117.1, 120.0], "iao_charge": 1.6, "iao_charge_in_the_clean_stack": 1.81}], "new_bonds_angstrom": {"Si194–C281": 1.79, "Si198–C281": 1.81, "Si214–O265": 1.85, "O265–C281": 1.32}, "broken_bonds_angstrom": {"Si194–O265": 2.86, "Si198–O265": 2.61}, "largest_move_of_a_host_atom_angstrom": {"within 5 Å": 1.59, "beyond": 0.46}, "hirshfeld_spins": {"C281": 0.45, "O265": 0.26, "Si194": 0.11, "Si198": 0.07}, "hyperfine_couplings_MHz": [{"atom": "C281", "isotope": "C-13", "isotropic": 43.0, "principal_values": [-9.2, -8.0, 146.2]}, {"atom": "O265", "isotope": "O-17", "isotropic": -31.7, "principal_values": [-125.9, 14.4, 16.5]}, {"atom": "Si198", "isotope": "Si-29", "isotropic": 34.9, "principal_values": [28.0, 37.2, 39.6]}, {"atom": "Si194", "isotope": "Si-29", "isotropic": 31.9, "principal_values": [19.3, 37.5, 38.8]}], "localised_orbitals": [{"eV": 0.06, "spin": "up", "filling": 1.0, "share_on_the_near_atoms": 0.9, "largest_shares": {"O265": 0.3, "C281": 0.25, "Si198": 0.1, "Si194": 0.08}}, {"eV": 0.29, "spin": "down", "filling": 1.0, "share_on_the_near_atoms": 0.95, "largest_shares": {"O265": 0.32, "C281": 0.27, "Si198": 0.11, "Si194": 0.08}}, {"eV": 2.25, "spin": "up", "filling": 1.0, "share_on_the_near_atoms": 0.98, "largest_shares": {"C281": 0.49, "O265": 0.26}}], "included_correction_for_periodic_images_eV": 0.16, "near_atoms_angstrom": {"O265": [0.59, -1.87, -0.52], "O248": [-1.43, 0.48, -1.95], "C281": [0.39, -1.69, -1.81], "Si194": [-0.27, -0.33, -2.77], "O239": [1.74, 0.09, 2.46], "O262": [-2.02, 2.24, 0.96], "Si216": [2.75, -0.75, 1.53], "O244": [-0.54, 1.22, 2.99], "O225": [3.25, 0.23, 0.31], "O238": [2.24, -2.19, 1.07], "Si204": [-2.01, 1.5, 2.39], "O231": [-0.66, 2.86, -1.93], "Si191": [-1.9, 1.96, -2.32], "O250": [-3.33, -1.42, 0.34], "Si206": [1.05, 1.31, 3.24], "Si214": [1.64, -3.32, -0.01], "O224": [-2.85, 0.13, 2.36], "O253": [0.75, 0.68, -3.7], "O261": [-1.06, -1.18, -3.92], "Si198": [1.18, -2.98, -2.81], "O243": [2.02, -3.65, -1.62], "O223": [2.14, -2.2, -3.88], "O233": [0.24, -3.99, -3.75]}}, "change of HSE06's formation energy in a cell of twice the area, eV": 0.03}, {"charge": "−2", "formation_energy_eV": {"HSE06": 11.95, "HISS": 13.14}, "in_HSE06": {"net_spin_moment_mu_B": 0, "atoms": [{"atom": "C281", "bonds_angstrom": {"O265": 1.378, "Si194": 1.737, "Si198": 1.783}, "bond_angles_degrees": [109.4, 111.2, 133.4], "iao_charge": -0.66}, {"atom": "Si194", "bonds_angstrom": {"O261": 1.647, "O248": 1.649, "C281": 1.737, "O253": 1.777}, "bond_angles_degrees": [98.7, 101.5, 104.7, 109.0, 113.1, 126.2], "iao_charge": 1.56, "iao_charge_in_the_clean_stack": 1.81}, {"atom": "O265", "bonds_angstrom": {"C281": 1.378, "Si214": 1.741}, "bond_angles_degrees": [118.1], "iao_charge": -0.6, "iao_charge_in_the_clean_stack": -0.91}, {"atom": "Si198", "bonds_angstrom": {"O243": 1.622, "O223": 1.655, "O233": 1.685, "C281": 1.783}, "bond_angles_degrees": [98.5, 101.3, 109.0, 112.1, 115.4, 120.7], "iao_charge": 1.58, "iao_charge_in_the_clean_stack": 1.81}], "new_bonds_angstrom": {"Si194–C281": 1.74, "Si198–C281": 1.78, "Si214–O265": 1.74, "O265–C281": 1.38}, "broken_bonds_angstrom": {"Si194–O265": 2.86, "Si198–O265": 2.59}, "largest_move_of_a_host_atom_angstrom": {"within 5 Å": 1.67, "beyond": 0.51}, "hirshfeld_spins": {"C281": 0.26, "O265": 0.13, "Si194": 0.06}, "localised_orbitals": [{"eV": 0.29, "spin": "up", "filling": 1.0, "share_on_the_near_atoms": 0.77, "largest_shares": {"O265": 0.24, "C281": 0.23, "Si198": 0.09, "Si194": 0.06}}, {"eV": 0.44, "spin": "down", "filling": 1.0, "share_on_the_near_atoms": 0.77, "largest_shares": {"O265": 0.23, "C281": 0.22, "Si198": 0.09, "Si194": 0.06}}, {"eV": 2.62, "spin": "up", "filling": 1.0, "share_on_the_near_atoms": 0.98, "largest_shares": {"C281": 0.5, "O265": 0.23, "Si194": 0.08}}, {"eV": 4.07, "spin": "down", "filling": 1.0, "share_on_the_near_atoms": 0.46, "largest_shares": {"C281": 0.22, "O265": 0.09, "Si194": 0.05}}], "included_correction_for_periodic_images_eV": 0.72, "near_atoms_angstrom": {"O265": [0.76, -1.83, -0.46], "C281": [0.3, -1.73, -1.76], "O248": [-1.45, 0.48, -1.95], "Si194": [-0.28, -0.4, -2.71], "O239": [1.76, 0.09, 2.49], "O262": [-2.02, 2.25, 0.96], "Si216": [2.76, -0.77, 1.55], "O244": [-0.53, 1.23, 2.98], "O225": [3.25, 0.21, 0.33], "O238": [2.29, -2.25, 1.19], "Si204": [-2.0, 1.5, 2.38], "O231": [-0.67, 2.87, -1.93], "Si191": [-1.9, 1.96, -2.33], "O250": [-3.33, -1.42, 0.33], "Si206": [1.06, 1.32, 3.24], "Si214": [1.65, -3.26, -0.02], "O224": [-2.83, 0.13, 2.36], "O253": [0.71, 0.69, -3.7], "Si198": [1.11, -2.95, -2.77], "O261": [-1.07, -1.19, -3.92], "O243": [2.0, -3.67, -1.63], "O223": [2.12, -2.26, -3.89], "O233": [0.21, -3.99, -3.75]}}, "change of HSE06's formation energy in a cell of twice the area, eV": -0.03}], "to_add_to_HSE06's_formation_energies_eV": {"with C from 4H-SiC that is in equilibrium with the element Si": 0.55}, "charges_tried_and_not_held": {"r²SCAN": {"−2": "an electron lay in the stack's own empty states, wholly or in part", "−3": "an electron lay in the stack's own empty states, wholly or in part", "−4": "an electron lay in the stack's own empty states, wholly or in part"}}, "agreement_of_the_functionals": {"formation_energies_of_one_sign": "5 of 5"}, "run_times": ["r²SCAN relaxation in our DFT code, 50 runs (280 to 281 atoms): 40 to 1,632 s each on 16 vCPUs (AMD EPYC, AMD EPYC 9755, Intel Xeon, Intel Xeon Platinum 8488C).", "search of the defect's forms with the learned potential PET-MAD, 2 runs (281 atoms): 690 to 890 s each on 16 vCPUs (AMD EPYC).", "r²SCAN single point with a search for lower states in our DFT code, 12 runs (280 to 281 atoms): 90 to 1,548 s each on 16 vCPUs (AMD EPYC, AMD EPYC 9755, Intel Xeon).", "r²SCAN rough single points on the proposed forms in our DFT code, 8 runs (281 atoms): 65 to 166 s each on 16 vCPUs (AMD EPYC, AMD EPYC 9755, Intel Xeon).", "relaxations with a learned potential, and not DFT, 10 runs (281 atoms): 10 to 35 s each on one shared H100.", "HSE06 relaxation in our DFT code, 7 runs (280 to 281 atoms): 263 to 1,438 s each on 16 vCPUs (AMD EPYC, Intel Xeon, Intel Xeon 6975P-C).", "HSE06 single point with a search for lower states in our DFT code (280 atoms): 31 s on one H200.", "HSE06 single point with a search for lower states in our DFT code, 9 runs (281 atoms): 31 to 121 s each on one H100.", "HSE06 relaxation in our DFT code, 6 runs (281 to 561 atoms): 27 to 100 s each on one H100.", "HISS single point with a search for lower states in our DFT code, 5 runs (281 atoms): 46 to 130 s each on one H100.", "HISS single point with a search for lower states in our DFT code (280 atoms): 70 s on one H200.", "TASK single point with a search for lower states in our DFT code, 5 runs (281 atoms): 12 to 27 s each on one H100.", "TASK single point with a search for lower states in our DFT code (280 atoms): 89 s on 16 vCPUs (AMD EPYC).", "r²SCAN relaxation in our DFT code (280 atoms): 17 s on one H100.", "HSE06 relaxation in our DFT code (560 atoms): 70 s on one H200."]}